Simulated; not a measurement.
{"formula": "Na2AlRh2O6", "space_group": "C2/m", "property": "refractive index and optical absorption", "method": {"name": "r²SCAN by independent particles, moved to HSE06's gap, without excitons, local fields, phonons or spin–orbit coupling", "program": "dft", "known_error": "We have no test on magnets, and in our tests on 54 other crystals with direct gaps over 1.2 eV, it missed the refractive index measured below the gap by 3% on average."}, "notes": ["The onsets share the error of HSE06's gap. In our one test on a magnet of a 4d or 5d metal HSE06's gap was about 2 eV wider than the measured one, and in 44 magnetic insulators of 3d metals it missed by 0.7 eV on average.", "The remaining notes are on the crystal's structure and ground state.", "r²SCAN can choose the wrong magnetic order, or give one to a crystal that really has none."], "caution": "Some of these results are doubtful; see the notes after them.", "structure": {"cell": {"a": 5.252, "b": 8.632, "c": 5.66, "beta": 107.31}, "sites": [["Na", "4g", 0, 0.1774, 0], ["Al", "2c", 0, 0, 0.5], ["Rh", "4h", 0, 0.3413, 0.5], ["O", "4i", 0.2361, 0, 0.2997], ["O", "8j", 0.219, 0.1632, 0.6855]], "relaxed_in": "r²SCAN", "starting_structure": "a calculated one from the Alexandria database"}, "values": {"refractive_index_at_long_wavelengths": 2.31, "electronic_permittivity": 5.35, "refractive_index_at_589_nm": 2.28, "refractive_index_at_589_nm_by_polarisation": {"nearly perpendicular to the bc plane": 1.78, "at 9° from c": 1.86, "along b": 3.01}, "birefringence_at_long_wavelengths": 0.666, "birefringence_at_589_nm": 1.23, "abbe_number": null, "onset_of_direct_absorption_at_1_per_μm_eV": 1.99, "onset_above_band_gap_eV": 0.01, "onset_of_direct_absorption_at_10_per_μm_eV": 2.03, "direct_absorption_at_589_nm_per_μm": 12, "efficiency_of_an_ideal_solar_cell_0.5_μm_thick_by_direct_absorption_percent": 21.6}, "ground_state": {"method": "r²SCAN", "program": "dft", "energy_above_hull_meV_per_atom": 24, "magnetic_order": "antiferromagnetic", "kind_of_order_is_decided_in_this_method": false}, "notes_on_the_results": {"notes": ["Every transition is moved up by 1.19 eV, which makes the least direct gap 1.99 eV, as in HSE06. That is also its band gap, to within 0.02 eV.", "The transition across r²SCAN's least direct gap is weak: its Kane energy 2|p|²/m is 0.01 eV, as a mean over polarisations. No transition at that point up to 3.0 eV higher has a mean Kane energy of 1 eV. But absorption is strong just above that gap, so the transition across the least direct gap doesn't describe the edge.", "The polarisations' onsets lie close together: their spread, from where one reaches 1 per μm to where all do, is 0.03 eV.", "Up to 9 eV, the mean ε₂, smoothed by 0.1 eV, has 5 peaks, of which the lowest in energy and the most prominent are 1.8 at 2.1 eV, 4.5 at 2.9 eV, 3.4 at 4.6 eV and 8.2 at 6.9 eV.", "Light of 589 nm lies above the direct gap, so the index there is the real part of a complex one, which we haven't tested and which can change fast with the wavelength. The mean index doesn't rise from 656 nm to 486, where it is 2.66 and 2.61, so it has no Abbe number.", "Sunlight (AM1.5G) offers 15.1 mA/cm² above the band gap of 1.98 eV, of which a film 500 nm thick on a mirror, with no reflection at its front, absorbs 14.0. With only the radiative loss of a perfect absorber with that gap, a film's efficiency would be 21.6%. That is as uncertain as the absorption near the edge.", "The shift exceeds the gap that it corrects, so the strength of the absorption near the edge is uncertain. Where that absorption is strong, the index is uncertain too, even at long wavelengths. In a magnet one shift for all transitions is crude, and those within an ion's own shell, which colour many such crystals, are missing.", "The remaining notes are on the crystal's structure and ground state.", "The magnetic order is undecided, since the lowest states are too close to rank with confidence.", "The gap depends on the order: in r²SCAN and on the same k-points, another state, with a net moment of 1.0 μB per formula unit, has a gap that is 0.24 eV narrower.", "Without a U, the gap in r²SCAN of a compound with moments on an open d shell can be several times too narrow.", "The ground state leaves out spin–orbit coupling, which is strong on Rh, and can change or remove the moments, and with them the order and any gap."]}, "run_times": {"this_property": ["HSE06 single point with band energies (22 atoms, 32 k-points, bands at 7 k-points, spin-polarised): 1.7 min on 16 vCPUs (Intel Xeon).", "r²SCAN single point with independent-particle optics (22 atoms, 180 k-points, 169 bands, k·p interpolation between the k-points, spin-polarised): 2.1 min on 16 vCPUs (Intel Xeon).", "r²SCAN single point with independent-particle optics (22 atoms, 180 k-points, 1 k-point for the optics, 48 empty bands, spin-polarised): 91 s on 16 vCPUs (Intel Xeon).", "Together these used 86 vCPU-minutes."]}}